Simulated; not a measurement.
{"formula": "Ca3Ga3N5", "space_group": "P-1", "property": "refractive index and optical absorption", "method": {"name": "r²SCAN by independent particles, moved to HSE06's gap, without excitons, local fields, phonons or spin–orbit coupling", "program": "dft", "known_error": "In our tests on 54 crystals with direct gaps over 1.2 eV, it missed the refractive index measured below the gap by 3% on average, while Abbe numbers were about a quarter too high, and absorption near the edge was often only half the measured."}, "notes": ["The onsets share the error of HSE06's gap. In our tests on 150 semiconductors to which it gave 1 to 4 eV, HSE06 missed the measured gap by 0.3 eV on average, and was up to about 1 eV too narrow in ionic ones.", "The remaining notes are on the crystal's structure and ground state.", "The gap in r²SCAN is typically 20 to 30% too narrow, by our tests."], "structure": {"cell": {"a": 5.844, "b": 6.858, "c": 8.394, "alpha": 107.43, "beta": 105.77, "gamma": 95.23}, "sites": [["Ca", "2i", 0.155, 0.1401, 0.1964], ["Ca", "2i", 0.1644, 0.3661, 0.8812], ["Ca", "2i", 0.3173, 0.913, 0.6066], ["Ga", "2i", 0.2121, 0.4453, 0.565], ["Ga", "2i", 0.3633, 0.6331, 0.2844], ["Ga", "2i", 0.4054, 0.8124, 0.9692], ["N", "2i", 0.1042, 0.5669, 0.3822], ["N", "2i", 0.2154, 0.7307, 0.0977], ["N", "2i", 0.2576, 0.028, 0.8888], ["N", "2i", 0.3492, 0.1973, 0.5098], ["N", "2i", 0.4717, 0.6026, 0.7834]], "relaxed_in": "r²SCAN", "starting_structure": "a calculated one from the Materials Project"}, "values": {"refractive_index_at_long_wavelengths": 2.28, "electronic_permittivity": 5.2, "refractive_index_at_589_nm": 2.38, "refractive_index_at_589_nm_by_polarisation": {"at 19° from b": 2.36, "at 31° from c": 2.37, "at 20° from a": 2.42}, "birefringence_at_long_wavelengths": 0.061, "birefringence_at_589_nm": 0.065, "abbe_number": 16, "onset_of_direct_absorption_at_1_per_μm_eV": 3.02, "onset_above_band_gap_eV": 0.1, "onset_of_direct_absorption_at_10_per_μm_eV": 4.07, "direct_absorption_at_589_nm_per_μm": 0, "efficiency_of_an_ideal_solar_cell_0.5_μm_thick_by_direct_absorption_percent": 4.4}, "ground_state": {"method": "r²SCAN", "program": "dft", "energy_above_hull_meV_per_atom": 35, "magnetic_order": "none"}, "notes_on_the_results": {"notes": ["Every transition is moved up by 0.67 eV, which makes the least direct gap 2.92 eV, as in HSE06. That is also its band gap.", "The transition across r²SCAN's least direct gap, at Γ, is allowed: its Kane energy 2|p|²/m is 2.32 eV, as a mean over polarisations.", "Some polarisation reaches 1 per μm at 2.93 eV, and at 3.23 eV all of them do, a spread of 0.29 eV. The first polarisation lies at 34° from b and the last at 34° from a, 90° apart.", "Up to 10 eV, the mean ε₂, smoothed, has a peak of 6.9 at 6.2 eV.", "Sunlight (AM1.5G) offers 2.3 mA/cm² above the band gap of 2.92 eV, of which a film 500 nm thick on a mirror, with no reflection at its front, absorbs 1.8. With only the radiative loss of a perfect absorber with that gap, a film's efficiency would be 4.4%."]}, "run_times": {"this_property": ["HSE06 single point with band energies (22 atoms, 36 k-points, bands at 7 k-points): 45 s on 16 vCPUs (Intel Xeon).", "r²SCAN single point with independent-particle optics, 2 runs (22 atoms, 60 k-points): 15 s (1 k-point for the optics, 62 empty bands) and 4.8 min (96 empty bands) on 16 vCPUs (AMD EPYC).", "Together these used 94 vCPU-minutes."]}}